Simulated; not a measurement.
{"formula": "HfZr3N4", "space_group": "R-3m", "property": "surface energy and work function", "of": {"face": "(0 0 0 1)", "termination": "half a plane of Zr, with N at 1.33 Å, Zr at 2.64 Å and N at 4.02 Å beneath it as cut"}, "method": {"name": "r²SCAN on a slab", "program": "dft", "known_error": "In our r²SCAN tests, work functions were 0.2 eV too low on average and up to 0.7 (37 faces of 16 crystals), and five elements' mean surface energies within 21% of measurement; compounds' are untested."}, "notes": ["The surface stress is rough: in our test on one face of a metal, it went from 0.8 to 1.9 N/m with the mesh and the thickness.", "The cut leaves half of one plane on each side, and a face that ends in a whole plane can have very different values.", "The cut breaks 55.3 Zr–Zr (3.23 to 3.24 Å) and 33.2 Zr–N (2.29 Å) bonds per nm², for the two new faces together.", "The slab is bare and stoichiometric. A learned potential (PET-OMat) chose its cut and starting positions, from which r²SCAN relaxed it. A reconstruction may have been missed, and no other thickness was tried.", "The values leave out spin–orbit coupling."], "structure": {"cell": {"a": 3.231, "c": 31.705}, "sites": [["Hf", "3a", 0, 0, 0], ["Zr", "3b", 0, 0, 0.5], ["Zr", "6c", 0, 0, 0.2501], ["N", "6c", 0, 0, 0.1249], ["N", "6c", 0, 0, 0.3733]], "relaxed_in": "r²SCAN", "starting_structure": "a calculated one from the Alexandria database", "slab": {"atoms": 16, "thickness_A": 10.6, "surface_cell": {"a": 3.23, "b": 5.6, "gamma": 90.0}}}, "values": {"surface_energy_J_per_m2": 2.92, "work_function_eV": 3.87, "tensile_surface_stress_averaged_over_directions_N_per_m": 0.7, "outer_atoms_move_out_from_slab_middle_A": {"Zr": -0.25}}, "ground_state": {"method": "r²SCAN", "program": "dft", "energy_above_hull_meV_per_atom": 33, "magnetic_order": "none"}, "notes_on_the_results": {"notes": ["Another cut of this face gives 2.99 J/m²."]}, "run_times": {"this_property": ["The learned potential PET-OMat, first guess at the structure, which DFT may not use (8 atoms): 9 s on 4 vCPUs (AMD EPYC).", "The learned potential PET-OMat, screening and relaxations of candidate slabs, 3 runs (at most 112 atoms): from 24 s (1 face) to 3.8 min (14 faces) on 16 vCPUs (AMD EPYC), summing to 5.0 min.", "r²SCAN relaxation in a fixed cell (40 atoms, 36 k-points, cell with vacuum, 8 steps): 38 s on 16 vCPUs (AMD EPYC).", "r²SCAN single point, 2 runs: 2.1 min (8 atoms, 2,465 k-points) and 2.2 min (40 atoms, 85 k-points, cell with vacuum) on 4 vCPUs (Intel Xeon 6975P-C).", "r²SCAN relaxation in a fixed cell, 5 runs (cell with vacuum): from 18 s (16 atoms, 84 k-points, 5 steps) to 3.1 min (64 atoms, 24 k-points, 7 steps) on 16 vCPUs (AMD EPYC), summing to 8.0 min.", "r²SCAN single point, 8 runs: from 18 s (16 atoms, 170 k-points, cell with vacuum) to 3.6 min (64 atoms, 54 k-points, cell with vacuum) on 16 vCPUs (AMD EPYC), summing to 10 min.", "Together these used 6.6 vCPU-hours.", "These runs were for 6 cuts of its faces together."]}}